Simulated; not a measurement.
{"formula": "CrSiO3", "space_group": "C2/c", "property": "magnetocrystalline anisotropy and orbital moments", "method": {"name": "r²SCAN with spin–orbit coupling, in the projected form, by second variation, without the spins' canting", "program": "dft", "known_error": "Our tests hardly cover such a crystal, and so don't give its error. r²SCAN has no unique form for spins that can tilt. On 60 random magnets with small cells, in the DFT code but with older PAW data and coarser k-meshes, the spin–orbit part in its multicollinear form, which we trust less, differed from the projected form's by a median of 21%, and had the other sign for 6."}, "notes": ["The anisotropy is for 0 K, and includes the dipolar energy. We haven't tested the orbital moments against measurements.", "The remaining notes are on the crystal's structure and ground state.", "In our tests on oxides, the gap in r²SCAN with a U missed measured ones by 0.5 eV on average, and was about as often too wide as too narrow.", "r²SCAN+U can choose the wrong magnetic order, or give one to a crystal that really has none."], "caution": "Some of these results are doubtful; see the notes after them.", "values": {"anisotropy_constant_MJ_per_m3": 0.068, "anisotropy_energy_meV_per_magnetic_atom": 0.024, "easy_axis": "[2 0 −1]", "hard_axis": "[0.30 0 1]", "direction_is_clear_of_the_known_error": false, "orbital_moments_μB": {"spins along [2 0 −1]": {"Cr1": -0.027, "Cr2": -0.029}, "spins along b": {"Cr1": -0.025, "Cr2": -0.025}}}, "structure": {"cell": {"a": 10.095, "b": 9.217, "c": 5.317, "beta": 111.39}, "sites": [["Cr", "4e", 0, 0.0999, 0.25], ["Cr", "4e", 0, 0.7347, 0.25], ["Si", "8f", 0.2073, 0.4114, 0.2266], ["O", "8f", 0.1202, 0.0955, 0.6495], ["O", "8f", 0.1281, 0.2583, 0.1413], ["O", "8f", 0.1523, 0.4959, 0.4418]], "relaxed_in": "r²SCAN+U (U = 1 eV on Cr)", "starting_structure": "a calculated one from the Open Quantum Materials Database"}, "ground_state": {"method": "r²SCAN+U", "program": "dft", "energy_above_hull_meV_per_atom": 110, "magnetic_order": "antiferromagnetic"}, "notes_on_the_results": {"notes": ["In the calculated order, spins are opposed in all of the Cr1–Cr2 pairs at 3.07 Å and in all of the Cr1–Cr1 pairs at 3.23 Å. An element's sites are numbered as they come in the structure. The real crystal's pattern can be another.", "These values may be far off, even in sign, since it is an insulator whose Cr has 4 of one spin's d orbitals, and none of the other's, over 80% full.", "Spin–orbit coupling is added to the collinear state by second variation. In r²SCAN the spin moments within atomic spheres are Cr1 ±3.12, Cr2 ±3.11 μB. This calculation leaves out the U, so its moments and gap differ from the ground state's. Without spin–orbit coupling, and on a rough k-mesh, the gap is about 0.5 eV.", "The easiest direction comes out as [2 0 −1]. Spins along b cost 0.024 meV per magnetic atom more, and along [0.30 0 1], the hardest, 0.500. The barrier between the first two is K = 0.068 MJ/m³, to within about 0.001 from the k-points and their smearing. K is less than semilocal functionals usually miss by in an insulator, so which direction is easier isn't settled.", "In meV per magnetic atom, the energy along b less that along [2 0 −1] is made of +0.0389 from spin–orbit coupling in second variation and −0.0147 from the dipolar fields between the atoms (without a sample's shape). Half the change in each element's spin–orbit energy is Cr +0.0391, Si +0.0001, O −0.0001. That splits what two elements cause together equally between them, and would add up to the first part if second order were exact.", "Orbital moments are means over a site's atoms, projected on orthogonalised (Löwdin) atomic orbitals, in second variation, and positive where parallel to the atom's spin.", "The dipolar part is summed over the spin density of the run without spin–orbit coupling. It leaves out each atom's field on itself, taking an atom to be all the points that lie nearest to it. With touching spheres as the atoms, it would be −0.0092 meV per magnetic atom, in place of −0.0147.", "In its projected form, r²SCAN sees the spin density only along the direction that is being tested, so a tilt of the spins away from that direction has no exchange field. Symmetry lets the spins cant when they lie along some of these directions. The projected form leaves out the energy of that canting, which can exceed the whole anisotropy, and reverse its sign. Second variation in the multicollinear form, which includes canting but can also give an ion a false anisotropy, above all one of spin ½, would make the whole energy along b less that along [2 0 −1] +0.0156 meV per magnetic atom, in place of +0.0243.", "The finest k-mesh has 600 points, with a smearing of 0.05 eV. The directions are compared by their free energies at that smearing. The PAW data and the cutoff, of 594 eV, are the defaults of the DFT code.", "The remaining notes are on the crystal's structure and ground state.", "The lowest calculated mixture of competing phases rests on the fitted energy of Cr, with which that metal's compounds are usually off by 0.1 eV for each of its atoms, and seldom by over 0.3. Alloys and other metal-rich compounds of Cr are left out in r²SCAN+U, and one of them might lower the mixture."]}, "run_times": {"this_property": ["r²SCAN single point (20 atoms, 75 k-points, spin-polarised): 90 s on 4 vCPUs (Intel Xeon).", "NumPy and SciPy, dipolar sum over the spin density: 33 s on 4 vCPUs (Intel Xeon).", "r²SCAN single point with force-theorem magnetic anisotropy, continued from the converged state, 2 runs (20 atoms, 75 k-points, 600-point k-mesh for the non-self-consistent bands, spin-polarised): 14 to 15 min each on 4 vCPUs (Intel Xeon).", "Together these used 2.1 vCPU-hours."]}}